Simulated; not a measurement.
{"material": "amorphous Zn₇₆Ge₁₅Si₉ oxide", "family": "amorphous oxide semiconductors", "design": {"base": "Zn", "second": "Si", "second_percent": 9, "third": "Ge", "third_percent": 15, "fourth": null, "fourth_percent": 0}, "nominal_atomic_percent": {"Ge": 6.7, "O": 55.36, "Si": 4.02, "Zn": 33.93}, "method": "One cell of this glass, which learned potentials quenched from the melt and DFT then relaxed. One cell's values scatter about the glass's. Springs kept the hot anions from pairing. So fast a quench leaves more disorder than a real glass has, and the composition may really crystallise or unmix. VASP then calculated the cells in r²SCAN+rVV10 at one k-point, without spin. A cell counts as relaxed if no force is over 0.15 eV/Å. A learned potential proposes how the ions follow a strain or a field, and directions in which it slides are pinned. That can leave one cell's modulus a fifth too high. The moduli are Voigt's averages, an upper bound. Neighbours are counted within 1.32 times the cation's usual distance to its three nearest anions, and their means are over the cations. The mean bond length averages each kind of bond's median. The formation energy is from the elements' crystals and molecules, whose runs had their own cutoff and k-meshes, with no correction. The electrons' responses are plain r²SCAN's. ε∞ is from our DFT code, by perturbation theory on a 3×3×3 mesh, with the cells as VASP had relaxed them. The ions' part of κ is VASP's, with Born charges from a finite field at one k-point. The spectrum is VASP's, of independent electrons on a 3×3×3 mesh, with the empty bands raised by HSE06's shift. Tauc's line is fitted where α is 30,000 to 200,000 per cm, and no gap is given where it ends well below the cells' lowest transitions. The index is at 633 nm, from our DFT code's ε∞, with that spectrum's dispersion.", "check_against_measurements": {"summary": "Against measurements on dense films and bulk glasses of oxides and oxynitrides, this method's mean error, and its root-mean-square error in a change, were: density 1% low and 5% (45 cases); Young's modulus 18% low and 21% (29 cases); index 1% high and 3% (34 cases); dielectric constant κ 3% low and 37% (76 cases); Tauc gap 13% low and 23% (31 cases, and 1 with no value). Over amorphous materials of all sorts, they were 1% high and 2% for 50 bond lengths, and 1% high and 13% for 53 coordination numbers. No formation energy or thermal conductivity was compared. Those cases had ε∞ from VASP's finite field at one k-point, so the index and κ with our DFT code's ε∞ haven't been compared with measurements.", "properties": {"density": {"bar": "met", "least_change_taken_as_resolved": "12%"}, "Young's modulus": {"bar": "missed, with an error in a change of 21% (23% among films), against a bar of 11% and 64% for predicting no change", "least_change_taken_as_resolved": "26%"}, "refractive index": {"bar": "missed, with an error in a change of 4.1% among films, against a bar of 3.5% and 19% for predicting no change", "least_change_taken_as_resolved": "7%"}, "dielectric constant κ": {"bar": "missed, with an error in a change of 37% (45% among films), against a bar of 15% and 90% for predicting no change", "least_change_taken_as_resolved": "57%"}, "mean bond length": {"bar": "missed, with an error in a change of 2.7% among films, against a bar of 2% and 22% for predicting no change", "least_change_taken_as_resolved": "4%"}, "mean coordination number": {"bar": "missed, with an error in a change of 13% (15% among films), against a bar of 10% and 69% for predicting no change", "least_change_taken_as_resolved": "17%"}}}, "atoms_in_the_cell": {"Ge": 7, "O": 57, "Si": 4, "Zn": 35}, "density_g_per_cm3": 5.186, "youngs_modulus_gpa": 88.632, "mean_coordination": 4.348, "mean_bond_length_angstrom": 1.93, "formation_energy_ev_per_atom": -1.784, "static_dielectric_constant": 12.416, "refractive_index": 1.955, "bulk_modulus_gpa": 90.469, "shear_modulus_gpa": 33.153, "electronic_dielectric_constant": 3.69, "hse06_gap_between_levels_at_gamma_ev": 3.024, "failures": [], "structure_from_the_learned_potential": {"cubic_cell_side_angstrom": 10.722, "positions_angstrom": {"Ge": [[0.927, 7.166, 6.316], [7.364, 10.456, 10.227], [1.518, 4.355, 5.684], [3.474, 0.59, 9.523], [8.696, 10.354, 4.595], [2.443, 3.463, 2.54], [5.844, 1.949, 7.6]], "O": [[5.959, 2.52, 0.749], [9.398, 9.486, 3.275], [6.101, 3.527, 4.923], [0.778, 8.492, 5.147], [7.0, 0.142, 4.503], [8.668, 9.823, 0.538], [4.731, 7.346, 9.432], [10.056, 7.133, 7.119], [3.868, 8.516, 4.405], [9.627, 1.034, 4.992], [2.102, 0.544, 5.224], [2.389, 1.032, 8.244], [2.318, 8.223, 7.154], [7.35, 9.575, 8.715], [5.852, 8.586, 6.597], [3.225, 4.315, 9.382], [6.923, 8.076, 3.504], [4.851, 5.925, 6.543], [4.227, 8.099, 1.853], [1.873, 9.978, 2.338], [1.251, 2.157, 2.657], [5.971, 10.211, 0.548], [7.031, 4.883, 2.875], [8.436, 9.2, 5.958], [10.113, 5.472, 2.019], [0.141, 2.557, 9.775], [2.097, 7.169, 10.606], [4.089, 3.029, 2.949], [3.163, 3.636, 6.104], [2.009, 4.505, 3.929], [10.476, 8.173, 1.268], [7.912, 3.979, 10.41], [1.887, 5.693, 6.876], [9.954, 8.41, 9.439], [0.484, 10.463, 10.622], [5.111, 1.157, 9.05], [5.689, 3.615, 8.13], [10.635, 5.297, 9.687], [3.193, 1.421, 0.351], [0.238, 5.76, 5.15], [7.419, 1.381, 7.12], [4.456, 6.059, 3.48], [7.48, 5.764, 5.455], [4.721, 0.38, 3.196], [0.485, 2.992, 5.956], [3.352, 9.643, 9.994], [4.862, 1.302, 6.284], [2.003, 7.236, 2.941], [10.609, 10.587, 7.485], [8.785, 3.739, 4.466], [5.242, 5.136, 0.493], [8.428, 2.354, 1.778], [7.062, 7.344, 0.87], [2.191, 4.463, 1.146], [7.508, 6.372, 8.657], [7.835, 1.401, 10.019], [8.705, 4.022, 7.366]], "Si": [[7.349, 4.455, 4.416], [7.604, 2.564, 0.433], [10.151, 9.246, 0.071], [3.585, 7.42, 3.203]], "Zn": [[8.352, 8.357, 2.008], [2.459, 8.78, 0.933], [0.704, 5.863, 3.248], [5.797, 9.57, 3.485], [9.472, 3.735, 9.16], [1.308, 9.961, 6.426], [1.393, 0.832, 1.228], [2.901, 7.996, 8.981], [9.372, 5.377, 6.17], [0.646, 1.649, 4.479], [1.44, 3.896, 10.019], [4.123, 7.746, 6.242], [6.834, 10.269, 6.731], [4.85, 0.982, 1.375], [5.444, 4.008, 2.055], [9.425, 9.134, 7.681], [3.5, 5.842, 0.036], [7.005, 5.74, 10.479], [4.896, 3.489, 10.014], [9.245, 3.893, 2.404], [0.407, 0.952, 8.889], [2.956, 1.736, 6.512], [4.464, 4.716, 4.97], [5.602, 1.644, 4.465], [9.02, 2.469, 6.187], [0.364, 6.336, 0.538], [3.04, 10.344, 3.84], [3.681, 4.941, 7.679], [7.159, 7.711, 5.391], [6.261, 7.859, 8.38], [0.535, 8.788, 3.193], [6.817, 5.042, 7.381], [9.465, 6.577, 8.924], [6.157, 6.611, 2.454], [5.371, 8.347, 0.252]]}}, "structure_relaxed_by_dft": {"cubic_cell_side_angstrom": 10.695, "positions_angstrom": {"Ge": [[0.921, 7.173, 6.295], [7.349, 10.43, 10.192], [1.517, 4.357, 5.682], [3.471, 0.597, 9.499], [8.673, 10.323, 4.579], [2.441, 3.473, 2.539], [5.85, 1.95, 7.584]], "O": [[5.947, 2.503, 0.761], [9.363, 9.468, 3.242], [6.11, 3.505, 4.921], [0.754, 8.499, 5.123], [6.974, 0.139, 4.486], [8.66, 9.812, 0.529], [4.702, 7.301, 9.391], [10.024, 7.127, 7.104], [3.858, 8.494, 4.388], [9.613, 1.025, 4.973], [2.091, 0.555, 5.21], [2.374, 1.03, 8.224], [2.298, 8.238, 7.132], [7.327, 9.547, 8.677], [5.826, 8.561, 6.57], [3.224, 4.298, 9.359], [6.892, 8.039, 3.489], [4.862, 5.909, 6.518], [4.209, 8.082, 1.842], [1.858, 9.985, 2.329], [1.216, 2.19, 2.64], [5.964, 10.175, 0.551], [7.02, 4.858, 2.865], [8.407, 9.165, 5.937], [10.075, 5.437, 1.997], [0.14, 2.532, 9.819], [2.095, 7.169, 10.583], [4.08, 3.033, 2.983], [3.164, 3.631, 6.093], [1.992, 4.508, 3.924], [10.447, 8.138, 1.272], [7.904, 3.969, 10.414], [1.915, 5.71, 6.845], [9.934, 8.385, 9.412], [0.515, 10.415, 10.588], [5.114, 1.16, 9.038], [5.681, 3.614, 8.117], [10.634, 5.274, 9.65], [3.183, 1.439, 0.352], [0.233, 5.752, 5.147], [7.42, 1.368, 7.102], [4.435, 6.032, 3.465], [7.483, 5.736, 5.441], [4.7, 0.378, 3.187], [0.494, 2.98, 5.972], [3.379, 9.618, 9.971], [4.861, 1.279, 6.277], [1.979, 7.22, 2.941], [10.529, 10.589, 7.471], [8.799, 3.716, 4.448], [5.235, 5.124, 0.511], [8.413, 2.299, 1.786], [7.047, 7.332, 0.852], [2.206, 4.475, 1.14], [7.498, 6.354, 8.628], [7.818, 1.406, 9.975], [8.687, 3.998, 7.365]], "Si": [[7.359, 4.429, 4.401], [7.591, 2.544, 0.443], [10.136, 9.215, 0.074], [3.566, 7.393, 3.186]], "Zn": [[8.318, 8.332, 2.0], [2.445, 8.795, 0.922], [0.669, 5.854, 3.244], [5.758, 9.528, 3.488], [9.452, 3.717, 9.158], [1.256, 9.971, 6.408], [1.36, 0.868, 1.213], [2.873, 7.987, 8.949], [9.356, 5.366, 6.191], [0.643, 1.662, 4.458], [1.451, 3.876, 10.002], [4.101, 7.723, 6.223], [6.776, 10.253, 6.666], [4.838, 0.957, 1.37], [5.439, 3.985, 2.059], [9.353, 9.124, 7.677], [3.505, 5.844, 0.03], [6.997, 5.72, 10.449], [4.889, 3.477, 9.999], [9.261, 3.831, 2.397], [0.389, 0.956, 8.875], [2.949, 1.736, 6.495], [4.464, 4.689, 4.95], [5.584, 1.641, 4.447], [9.023, 2.444, 6.192], [0.384, 6.305, 0.54], [3.022, 10.319, 3.838], [3.692, 4.933, 7.664], [7.148, 7.672, 5.373], [6.24, 7.833, 8.349], [0.524, 8.784, 3.17], [6.789, 5.04, 7.345], [9.453, 6.557, 8.908], [6.137, 6.577, 2.43], [5.345, 8.321, 0.233]]}}, "run_times": ["r²SCAN response to a field in our DFT code, 4 runs (101 to 103 atoms): 24 to 29 s each on one H100."]}